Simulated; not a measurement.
{"formula": "GaAl4Sb5", "space_group": "Imm2", "property": "point defect", "of": {"defect": "Si on Al's site", "site": ["Al", "4d", 0, 0.4004, 0.0001]}, "method": {"name": "DD-RSH-CAM supercell at one k-point, with the atoms held where r²SCAN+rVV10 left them after a search in PBEsol, and corrected for its size", "program": "Our DFT code for the hybrid's energies, with VASP 6.6.1 for the search and the defect's orbitals, our DFT code for the band gap and the permittivities, and pydefect 0.10.1 for the correction", "known_error": "Seventeen donors' levels were 0.19 eV from measured ones on average, but the six deeper than 0.1 eV were 0.4 off and the worst 1.7. Those checks against measurement, and any on this hybrid's levels in the notes, took its energies from VASP, and weren't repeated with our DFT code's, which are used here."}, "notes": ["Charges from +1 to −1 were calculated, in a supercell of 50 atoms whose images lie 10.7 Å apart. There, at one mean-value k-point, away from Γ, VASP relaxed twelve defect structures with PBEsol, and then, with r²SCAN+rVV10, the best at each charge that the defect held. A relaxation stops, often at its first step in the second functional, once it is predicted to gain under 4 meV more in the first or 8 meV in the second, and that gain is counted. One that runs out of steps may have up to 50 meV left. The size correction (after Kumagai and Oba) uses a static permittivity of 12.2 to 12.3 by axis. Of two sites it is on the one that is lowest at a charge of +1, by 0.02 eV in PBEsol. Its other charges were started only there, and on another site its levels may differ.", "Only the nearest neighbours are listed, so longer bonds may be left out.", "The remaining notes are on the crystal's structure and ground state.", "The gap in r²SCAN+rVV10 is typically 20 to 30% too narrow, by our tests.", "With spin–orbit coupling a gap in r²SCAN+rVV10 is usually too narrow, so it needn't be nearer the real one than the gap without."], "structure": {"cell": {"a": 4.35, "b": 21.729, "c": 6.142}, "sites": [["Ga", "2a", 0, 0, 0], ["Al", "4d", 0, 0.1996, 0.0005], ["Al", "4d", 0, 0.4004, 0.0001], ["Sb", "2b", 0, 0.5, 0.7476], ["Sb", "4d", 0, 0.0994, 0.7503], ["Sb", "4d", 0, 0.2999, 0.7506]], "relaxed_in": "r²SCAN+rVV10", "starting_structure": "a calculated one from the Materials Project"}, "values": {"host_band_gap_eV": 1.64, "stable_charges": [1, -1], "further_charges_may_be_stable": true, "transition_levels": [{"charges": "+1/-1", "above_valence_band_eV": 1.44, "below_conduction_band_eV": 0.21}]}, "ground_state": {"method": "r²SCAN+rVV10", "program": "our DFT code", "energy_above_hull_meV_per_atom": 1, "magnetic_order": "none"}, "notes_on_the_results": {"notes": ["VASP then ran DD-RSH-CAM on three of the defect's structures and on the perfect cell, with the atoms held. Those are the states that were stable in r²SCAN or might become so, and the hybrid hasn't tested any other charge. The valence-band top is the perfect cell's highest level, moved by r²SCAN's step from its k-point to the true top, and the gap of 1.6 eV is DD-RSH-CAM's by our DFT code. These values leave out spin–orbit coupling, which narrows the ground state's gap by 0.22 eV. DD-RSH-CAM's share of exact exchange falls from 100% at short range to 9% at long range, which is the inverse of the crystal's electronic permittivity, and is half way between at 0.4 Å. Our DFT code then ran each of VASP's DD-RSH-CAM supercells again, with its own PAW files, starting from VASP's spins, and sought no other spin. The hybrid's energies and forces, the potentials for its size corrections and the perfect cell's levels are all our DFT code's. VASP's runs give only the shapes and heights of the defect's orbitals, which decide whether a state counts, and the atoms' shares of the spin.", "As the Fermi level rises through the gap, the defect's charge goes from +1 to −1. (+1/−1) lies 1.44 eV above the valence-band top and 0.21 eV below the conduction-band bottom. It takes more than one electron at once, but there the charge 0 lies 0.02 eV higher, so near that a negative U isn't shown.", "Counting from the valence-band top, the study from r²SCAN+rVV10's energies, in HSE06's gap of 1.6 eV, has (+1/−1) at 1.38 eV. That puts (+1/−1) 0.22 eV below HSE06's conduction-band bottom.", "At a charge of +1, it has 4 Sb at 2.62 Å, where Al had 4 Sb at 2.66 Å. At a charge of −1, it has 3 Sb at 2.65 Å and 3 Al at 3.04 to 3.15 Å, where Al had 4 Sb at 2.66 Å (of which 1 Sb is now 4.06 Å away), and lies 1.7 Å off the site."]}, "run_times": {"this_property": ["Our DFT code, r²SCAN DFPT permittivity and Born charges with their ground state (10 atoms, 64 k-points, 432-point k-mesh for the density and further k-points of its own for the field's response): 61 s on 16 vCPUs (Intel Xeon).", "Our DFT code, RPA@r²SCAN dielectric matrix at one q-point with its ground state (10 atoms, 4 k-points, 1,211 empty bands, 150 eV screening cutoff): 42 s on 16 vCPUs (AMD EPYC).", "Our DFT code, DD-RSH-CAM single point (10 atoms, 64 k-points): 2.1 min on 16 vCPUs (AMD EPYC).", "Our DFT code, DD-RSH-CAM's screened stand-in single point with band energies (10 atoms, 64 k-points, bands at 5 k-points): 3.5 min on 16 vCPUs (AMD EPYC).", "Our DFT code, r²SCAN single point, 2 runs (10 atoms): 7 s (36 k-points) and 18 s (200 k-points) on 4 vCPUs (Intel Xeon).", "Our DFT code, r²SCAN single point with band energies, 4 runs (10 atoms): from 9 s (36 k-points, bands at 10 k-points) to 20 s (36 k-points, bands at 62 k-points) on 4 vCPUs, summing to 60 s.", "Our DFT code, HSE06 single point with band energies (10 atoms, 64 k-points, bands at 3 k-points): 2.0 min on 16 vCPUs (AMD EPYC).", "Our DFT code, r²SCAN DFPT Γ-point phonons, permittivity and Born charges with their ground state (10 atoms, 64 k-points, 432-point k-mesh for the density and further k-points of its own for the field's response): 2.0 min on 16 vCPUs (AMD EPYC).", "pydefect, finite-size charge corrections, 15 runs: 2 to 4 s each on 4 vCPUs, summing to 36 s.", "Our DFT code, DD-RSH-CAM single point of a supercell, 4 runs (50 atoms, 1 k-point): from 67 s to 4.9 min (spin-polarised) on 4 vCPUs (Intel Xeon), summing to 12 min.", "Its runs, timed or not, include those on the perfect crystal, and the semilocal search for the defect's structures."]}}